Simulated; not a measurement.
{"material": "amorphous P₀.₇Al₀.₃O₂.₂ on GaSb", "family": "amorphous insulators on silicon, germanium and other cubic channels", "design": {"channel": "GaSb", "host": "P", "guest": "Al", "share": 0.3, "nitrogen": 0}, "what": "one cell of amorphous P₀.₇Al₀.₃O₂.₂", "formula": "Al11O79P25", "method": "Quenched from the melt with the learned potential PET-MAD, which also gave the vibrations, and relaxed with its cell in r²SCAN (our DFT code). The gap with vibrations is from one snapshot, so its difference from the gap at rest is noisy. A gap is at Γ. It passes over one filled level for every 20 anions, and up to as many empty ones that are spread over fewer than ten atoms. The optical permittivity is from r²SCAN in VASP.", "check_against_measurements": {"summary": "This method failed its check, against internal photoemission from one group on 12 channels and photoemission from seven groups on silicon. Between channels, a change in the insulator's conduction edge over the channel's valence edge was 0.68 eV off (root mean square), where 0.5 was allowed and predicting no change gives 0.70. A change of insulator was 0.69 eV off for electrons, against 0.64, and 0.87 for holes, against 0.92. Without silica, both were about twice as far off as predicting no change. Against internal photoemission, the conduction edges of insulators other than silica lay 0.5 eV too low on silicon, on average, and 0.5 eV too high on germanium. Barriers for holes were 0.7 eV too high on average, and Al₂O₃'s and HfO₂'s on silicon 0.9 to 2.3 eV too high. Nine of the alloy channels weren't compared, SiGe among them. The channel's gap, which the barrier for electrons subtracts, is unchecked, as are the density, the permittivity and the bonds.", "properties": {}}, "caveats": ["By our own rule, a cell is partly crystallised if its cations' strongest Bragg peak is over half a perfect crystal's. Glassy ones have 0.15 to 0.4 of it, and some lie between.", "The hybrid's gaps of these glasses can miss those of real films by about 2 eV either way. Silica's is 9.9 eV against a measured 8.9 (Afanas'ev and Stesmans, 2000)."], "quench_ps": 14.1, "partly_crystallised": false, "density_g_cm3": 2.21, "optical_permittivity_zz": 2.105, "gap_ev": {"r2scan": 5.582, "hse06": 6.718, "dielectric_dependent_pbe0": 9.88, "dielectric_dependent_pbe0_with_vibrations": 8.84}, "cations": {"Al": {"anions_around": 4.545, "median_bond_angstrom": 1.806}, "P": {"anions_around": 4.0, "median_bond_angstrom": 1.522}}, "largest_force_left_ev_angstrom": 0.031, "structure_from_learned_potential": {"lattice_angstrom": [[12.021, 0.0, 0.0], [0.0, 12.021, 0.0], [0.0, 0.0, 12.021]], "sites_fractional": [["O", 0.1792, 0.84, 0.1885], ["O", 0.2166, 0.3526, 0.8998], ["O", 0.4844, 0.9912, 0.6498], ["O", 0.6382, 0.543, 0.7554], ["P", 0.861, 0.8725, 0.1048], ["P", 0.6648, 0.7711, 0.6654], ["Al", 0.9757, 0.7213, 0.9454], ["P", 0.5638, 0.9731, 0.5568], ["O", 0.2107, 0.255, 0.4599], ["O", 0.046, 0.8213, 0.8525], ["O", 0.8101, 0.9873, 0.1021], ["P", 0.5859, 0.1289, 0.9842], ["O", 0.487, 0.0522, 0.0234], ["O", 0.0435, 0.607, 0.8701], ["Al", 0.7309, 0.0782, 0.1856], ["P", 0.5606, 0.9282, 0.316], ["Al", 0.5415, 0.7303, 0.8991], ["O", 0.5979, 0.3501, 0.8198], ["O", 0.5395, 0.6003, 0.1933], ["Al", 0.7767, 0.808, 0.3269], ["O", 0.2325, 0.5613, 0.9542], ["P", 0.7684, 0.1041, 0.5894], ["O", 0.6596, 0.15, 0.0839], ["P", 0.1662, 0.5927, 0.8534], ["O", 0.8324, 0.6951, 0.385], ["O", 0.1844, 0.5035, 0.7592], ["P", 0.4261, 0.6238, 0.1206], ["O", 0.5096, 0.9616, 0.4389], ["O", 0.514, 0.8612, 0.9545], ["O", 0.3392, 0.9156, 0.0571], ["O", 0.2009, 0.0469, 0.4293], ["O", 0.3152, 0.438, 0.4808], ["O", 0.3807, 0.2511, 0.2573], ["P", 0.882, 0.0574, 0.3672], ["O", 0.0453, 0.6663, 0.4891], ["O", 0.8776, 0.827, 0.9893], ["O", 0.3798, 0.982, 0.8545], ["O", 0.8027, 0.0235, 0.6722], ["O", 0.6309, 0.8262, 0.3411], ["P", 0.22, 0.376, 0.4276], ["P", 0.2684, 0.2806, 0.22], ["P", 0.6918, 0.4406, 0.8101], ["O", 0.4699, 0.495, 0.6409], ["O", 0.3042, 0.8814, 0.3559], ["O", 0.6454, 0.0714, 0.5388], ["O", 0.037, 0.7042, 0.2652], ["O", 0.2478, 0.6881, 0.5558], ["O", 0.8694, 0.6128, 0.979], ["P", 0.6264, 0.5025, 0.1915], ["O", 0.6348, 0.8661, 0.5752], ["P", 0.3529, 0.237, 0.6907], ["P", 0.5254, 0.5906, 0.6977], ["O", 0.7786, 0.7339, 0.6535], ["O", 0.4651, 0.6432, 0.793], ["O", 0.065, 0.7195, 0.0619], ["O", 0.1763, 0.1938, 0.24], ["O", 0.7522, 0.2265, 0.6177], ["O", 0.307, 0.9298, 0.5622], ["P", 0.1364, 0.8088, 0.768], ["Al", 0.3363, 0.978, 0.7032], ["O", 0.0808, 0.7727, 0.6569], ["P", 0.4229, 0.9474, 0.9685], ["O", 0.2124, 0.9057, 0.7539], ["P", 0.0711, 0.7815, 0.1716], ["O", 0.8315, 0.1283, 0.2753], ["O", 0.5929, 0.3977, 0.1425], ["O", 0.2654, 0.3307, 0.6983], ["O", 0.2543, 0.3292, 0.1033], ["P", 0.9936, 0.3937, 0.4321], ["O", 0.7851, 0.4018, 0.74], ["O", 0.4681, 0.9098, 0.236], ["O", 0.708, 0.4534, 0.521], ["P", 0.6641, 0.4064, 0.408], ["Al", 0.3279, 0.8559, 0.2055], ["O", 0.6321, 0.1075, 0.8744], ["O", 0.006, 0.0651, 0.3661], ["Al", 0.7985, 0.3618, 0.5934], ["O", 0.7242, 0.3055, 0.3759], ["O", 0.9296, 0.3824, 0.5413], ["O", 0.6758, 0.5041, 0.3127], ["O", 0.3029, 0.1244, 0.6892], ["P", 0.1375, 0.7357, 0.5383], ["Al", 0.1206, 0.1616, 0.3731], ["O", 0.5369, 0.4004, 0.4227], ["Al", 0.2935, 0.4348, 0.0102], ["P", 0.2425, 0.9318, 0.4531], ["P", 0.4865, 0.3199, 0.8857], ["O", 0.4238, 0.4199, 0.9201], ["O", 0.7299, 0.5569, 0.1205], ["O", 0.5759, 0.6742, 0.6141], ["O", 0.06, 0.3294, 0.753], ["Al", 0.9602, 0.6385, 0.3739], ["O", 0.0122, 0.2836, 0.3766], ["O", 0.4633, 0.6582, 0.0061], ["P", 0.7503, 0.5886, 0.9965], ["O", 0.432, 0.2697, 0.5988], ["O", 0.9499, 0.4894, 0.3615], ["O", 0.6697, 0.6705, 0.9506], ["O", 0.1143, 0.4394, 0.4712], ["O", 0.2233, 0.3894, 0.2992], ["Al", 0.4434, 0.4004, 0.5293], ["O", 0.2148, 0.7051, 0.8048], ["O", 0.6129, 0.798, 0.776], ["O", 0.1353, 0.8521, 0.4739], ["O", 0.3688, 0.7134, 0.1862], ["O", 0.7251, 0.4701, 0.9305], ["O", 0.4249, 0.2418, 0.8035], ["O", 0.5171, 0.2484, 0.9847], ["P", 0.1681, 0.3711, 0.786], ["O", 0.8431, 0.1107, 0.4815], ["O", 0.6321, 0.025, 0.2788], ["O", 0.3636, 0.5153, 0.1174], ["O", 0.9806, 0.8814, 0.1632], ["O", 0.7915, 0.7965, 0.1788], ["O", 0.8388, 0.9382, 0.3643]]}, "structure_after_r2scan": {"lattice_angstrom": [[12.355, -0.224, 0.148], [-0.224, 12.188, 0.116], [0.148, 0.116, 11.659]], "sites_fractional": [["O", 0.1841, 0.833, 0.1852], ["O", 0.2149, 0.3457, 0.9143], ["O", 0.4842, 0.9734, 0.6426], ["O", 0.6346, 0.5469, 0.7426], ["P", 0.8766, 0.8724, 0.0991], ["P", 0.6668, 0.781, 0.665], ["Al", 0.9788, 0.7126, 0.943], ["P", 0.5686, 0.9697, 0.5504], ["O", 0.1914, 0.2549, 0.4757], ["O", 0.0589, 0.8086, 0.8497], ["O", 0.8303, 0.9856, 0.0904], ["P", 0.5913, 0.1336, 0.9752], ["O", 0.4983, 0.0527, 0.0241], ["O", 0.044, 0.5948, 0.8757], ["Al", 0.7422, 0.0687, 0.1681], ["P", 0.5712, 0.9094, 0.3059], ["Al", 0.5428, 0.7369, 0.8992], ["O", 0.5867, 0.3586, 0.8163], ["O", 0.5279, 0.6042, 0.2066], ["Al", 0.7845, 0.807, 0.3338], ["O", 0.228, 0.5511, 0.9596], ["P", 0.7583, 0.1101, 0.592], ["O", 0.6757, 0.1449, 0.0663], ["P", 0.1626, 0.5782, 0.8567], ["O", 0.8376, 0.6976, 0.397], ["O", 0.1775, 0.4873, 0.7638], ["P", 0.4218, 0.625, 0.1267], ["O", 0.5225, 0.953, 0.4288], ["O", 0.513, 0.8627, 0.9595], ["O", 0.3446, 0.9235, 0.0607], ["O", 0.1832, 0.0493, 0.4361], ["O", 0.3054, 0.4315, 0.4948], ["O", 0.3726, 0.2449, 0.2882], ["P", 0.8743, 0.0609, 0.3681], ["O", 0.0516, 0.6637, 0.49], ["O", 0.89, 0.8221, 0.9832], ["O", 0.3917, 0.9867, 0.853], ["O", 0.7903, 0.0297, 0.6763], ["O", 0.6409, 0.8148, 0.3401], ["P", 0.2114, 0.3735, 0.4388], ["P", 0.2717, 0.2755, 0.2348], ["P", 0.6807, 0.4486, 0.8064], ["O", 0.4661, 0.5107, 0.6316], ["O", 0.3061, 0.916, 0.3413], ["O", 0.6391, 0.0772, 0.5391], ["O", 0.0328, 0.7103, 0.2686], ["O", 0.2538, 0.6879, 0.5365], ["O", 0.8608, 0.6143, 0.9696], ["P", 0.6149, 0.5137, 0.1905], ["O", 0.6482, 0.8753, 0.57], ["P", 0.3552, 0.2351, 0.7008], ["P", 0.5267, 0.5995, 0.6918], ["O", 0.7762, 0.7428, 0.6613], ["O", 0.4708, 0.6472, 0.7933], ["O", 0.0649, 0.7144, 0.0613], ["O", 0.1739, 0.1942, 0.2475], ["O", 0.7447, 0.2297, 0.621], ["O", 0.3011, 0.9377, 0.5568], ["P", 0.1516, 0.7959, 0.767], ["Al", 0.3436, 0.9755, 0.7006], ["O", 0.0997, 0.7746, 0.6498], ["P", 0.4308, 0.9513, 0.9692], ["O", 0.2358, 0.8865, 0.763], ["P", 0.0748, 0.7813, 0.1691], ["O", 0.8287, 0.1245, 0.2679], ["O", 0.5795, 0.4143, 0.1341], ["O", 0.2648, 0.3185, 0.7098], ["O", 0.2759, 0.3196, 0.1122], ["P", 0.9916, 0.3975, 0.4344], ["O", 0.7751, 0.4093, 0.7407], ["O", 0.478, 0.8804, 0.234], ["O", 0.7038, 0.4441, 0.5148], ["P", 0.6525, 0.4027, 0.4021], ["Al", 0.3308, 0.8555, 0.203], ["O", 0.6223, 0.123, 0.855], ["O", 0.9951, 0.072, 0.3698], ["Al", 0.7918, 0.3636, 0.5941], ["O", 0.7001, 0.3031, 0.3592], ["O", 0.9233, 0.3844, 0.5455], ["O", 0.6698, 0.5066, 0.3098], ["O", 0.3144, 0.1201, 0.6905], ["P", 0.147, 0.734, 0.5268], ["Al", 0.1097, 0.1638, 0.3816], ["O", 0.5292, 0.4048, 0.4223], ["Al", 0.2949, 0.4314, 0.0176], ["P", 0.239, 0.9431, 0.4464], ["P", 0.4844, 0.3195, 0.8953], ["O", 0.4228, 0.4154, 0.9301], ["O", 0.7152, 0.576, 0.1183], ["O", 0.5798, 0.6868, 0.6084], ["O", 0.0643, 0.306, 0.7668], ["Al", 0.9592, 0.6407, 0.3804], ["O", 0.0071, 0.2902, 0.3763], ["O", 0.4695, 0.6577, 0.0103], ["P", 0.7423, 0.5997, 0.989], ["O", 0.4344, 0.2802, 0.6097], ["O", 0.9536, 0.494, 0.3632], ["O", 0.6722, 0.6835, 0.9386], ["O", 0.11, 0.4399, 0.4761], ["O", 0.2242, 0.3855, 0.3064], ["Al", 0.4358, 0.4065, 0.5312], ["O", 0.2155, 0.6867, 0.7988], ["O", 0.6085, 0.8113, 0.7737], ["O", 0.1446, 0.8468, 0.4557], ["O", 0.3598, 0.7118, 0.1865], ["O", 0.7078, 0.4824, 0.9294], ["O", 0.419, 0.239, 0.8191], ["O", 0.5267, 0.25, 0.9928], ["P", 0.1672, 0.356, 0.7977], ["O", 0.832, 0.1195, 0.4793], ["O", 0.6399, 0.0036, 0.2532], ["O", 0.3589, 0.5172, 0.1238], ["O", 0.9941, 0.8832, 0.1544], ["O", 0.8069, 0.8003, 0.182], ["O", 0.8334, 0.9415, 0.3726]]}, "run_times": ["r²SCAN and HSE06 on the channel's crystal in our DFT code (8 atoms): 64 s on 16 vCPUs (AMD EPYC).", "melt, quench and vibrations of the glass with PET-MAD, 6 runs (115 atoms): 2,138 to 3,183 s each on 4 vCPUs (AMD EPYC).", "r²SCAN relaxation of the glass in our DFT code, 6 runs (115 atoms): 130 to 1,609 s each on 16 vCPUs (AMD EPYC, Intel Xeon).", "levels of the glass in our DFT code, once with HSE06 and twice with dielectric-dependent PBE0, 6 runs (115 atoms): 221 to 770 s each on 16 vCPUs (AMD EPYC, Intel Xeon).", "melt and quench of the insulator on the channel with PET-MAD, 10 runs (273 atoms): 757 to 1,792 s each on 16 vCPUs (AMD EPYC, Intel Xeon).", "r²SCAN relaxation of the stack in our DFT code, 10 runs (273 atoms): 435 to 1,713 s each on 16 vCPUs (AMD EPYC, Intel Xeon)."]}